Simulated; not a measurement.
{"formula": "NH4CH2NS2", "space_group": "Cc", "property": "Bader charges", "method": {"name": "r²SCAN+rVV10, with Bader's analysis of the density", "program": "our DFT code", "known_error": "In our tests on over 100 crystals, our DFT code's and VASP's mean charges of an element differed by 0.01 e in the median, and by about 0.3 e at most, in perchlorates, where our DFT code's match a calculation with all the electrons."}, "notes": ["Sites are numbered by element in the order of the structure's list, and are given only where an element's atoms differ by 0.05 e or more.", "A Bader charge is not an oxidation state: in a salt it's usually smaller, and in an alloy it also counts how the atoms share the space.", "Our own script averages the atoms' charges, and gives any maximum of the density on a bond between two like atoms of a non-metal or metalloid to those atoms.", "The remaining notes are on the crystal's structure and ground state.", "In a crystal of molecules, the gap in r²SCAN+rVV10 was typically 35 to 45% narrower than by G₀W₀ in our tests."], "structure": {"cell": {"a": 14.846, "b": 9.287, "c": 9.267, "beta": 130.15}, "sites": [["C", "4a", 0, 0.1968, 0], ["C", "4a", 0.085, 0.2559, 0.5474], ["H", "4a", 0.0195, 0.0547, 0.4414], ["H", "4a", 0.0766, 0.1746, 0.2774], ["H", "4a", 0.1713, 0.1577, 0.227], ["H", "4a", 0.1966, 0.4925, 0.0414], ["H", "4a", 0.1976, 0.4264, 0.8738], ["H", "4a", 0.2846, 0.0939, 0.951], ["H", "4a", 0.2933, 0.4444, 0.5151], ["H", "4a", 0.2908, -0.0123, 0.6211], ["H", "4a", 0.3127, 0.3912, 0.1056], ["H", "4a", 0.3792, 0.0405, 0.5791], ["H", "4a", 0.402, 0.1224, 0.1793], ["H", "4a", 0.4133, 0.3105, 0.8588], ["N", "4a", -0.0006, 0.1592, 0.4414], ["N", "4a", 0.0892, 0.1721, 0.1824], ["N", "4a", 0.2504, 0.4655, 0.0103], ["N", "4a", 0.339, 0.0474, 0.0837], ["S", "4a", 0.0263, 0.1884, 0.8455], ["S", "4a", 0.0496, 0.4323, 0.5385], ["S", "4a", 0.2283, 0.196, 0.6839], ["S", "4a", 0.3633, 0.27, 0.4301]], "relaxed_in": "r²SCAN+rVV10", "starting_structure": "a calculated one from the Materials Project"}, "values": {"mean_charges_e": {"C": 0.15, "H": 0.47, "N": -1.23, "S": -0.26}, "charges_of_unlike_sites_e": {"N1": -1.3, "N2": -1.28, "N3": -1.17, "N4": -1.17, "S1": -0.23, "S2": -0.2, "S3": -0.33, "S4": -0.29}, "mean_basin_volumes_Å3": {"C": 8.6, "H": 3.1, "N": 16.3, "S": 31.1}}, "ground_state": {"method": "r²SCAN+rVV10", "program": "our DFT code", "energy_above_hull_meV_per_atom": 35, "magnetic_order": "none"}, "notes_on_the_results": {"notes": ["The remaining notes are on the crystal's structure and ground state.", "Another structure of this formula, one from the Materials Project in space group Pca2_1, lies 8 meV per atom below the crystal."]}, "run_times": {"this_property": ["Our DFT code, r²SCAN+rVV10 single point with Bader charges (44 atoms, 96 k-points): 46 s on 16 vCPUs (Intel Xeon)."]}}